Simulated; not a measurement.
{"formula": "MnFeGe", "space_group": "P-3m1", "property": "thermal expansion", "method": {"name": "the quasi-harmonic approximation to first order (Grüneisen's relation), by finite displacements in r²SCAN", "program": "The DFT code for the forces and stresses, with our own scripts for the phonons and their sums", "known_error": "In our test of r²SCAN on 24 metals, mostly elements, the mean coefficient near 300 K was typically 10% from the measured one, and nine in ten were within 27%, while along an axis r²SCAN and PBEsol differed by up to 7 × 10⁻⁶/K in seven metals, and by 17 in a layered one."}, "notes": ["The phonons are frozen waves at 3 special wavevectors, in supercells of up to 24 atoms, with the crystal pulled and pushed by up to 0.8%.", "The modes and the stiffness are kept as at 0 K, so above 300 K a real crystal's coefficient usually rises further than these do.", "The full quasi-harmonic approximation, which lets the crystal soften as it swells, is no surer than the first order. Here the full approximation takes each frequency as a straight line in the strain. In our test on seven cubic crystals, a fifth to a third of its rise over the first-order value came from that simplification.", "The listed modes are at the volume of 0 K, and their Grüneisen parameters are for pressure from all sides. A single mode's is less sure than a group's, above all at a low frequency.", "In a metal the axes are much less sure than their mean.", "Left out are defects, melting and other changes of phase, and any anharmonicity beyond the modes' shift with strain.", "The spins are held in their order of 0 K at every temperature, so the change of volume as that order is lost, as in Invar, is left out too, as is their heat capacity.", "Heat's excitation of an ion's low-lying d or f levels isn't calculated, so where such levels are unequally filled the axes can be far off.", "In our test of r²SCAN on magnetic metals, the mean coefficient was 1% too high for Fe, 18% too high for Co, 19% too low for Ni (against values from memory), and 2.4 times the measured one for Cr, which is near its Néel point.", "A mean coefficient is over the directions, and at one temperature unless a range is named. The bulk moduli are Reuss's bound. Those at 0 and 300 K are the static lattice's at those temperatures' volumes, so they have only the softening that comes from swelling. The modes are grouped by frequency, and their Grüneisen parameters are weighted by heat capacity. Those, the thermal pressures and any compliances are at the volume of 0 K with zero-point motion, and the mean coefficient is the thermal pressure over three times the modulus there.", "Wavevectors q are in the reciprocal axes of the conventional cell.", "The remaining notes are on the crystal's structure and ground state.", "r²SCAN puts the magnetic metals Cr, Fe and Co too low in energy beside many of their compounds, so one that has been made can seem unstable, most of all where that element is among its competing phases.", "r²SCAN can give a metal moments that are too large, or that the real one lacks, and can choose the wrong order.", "r²SCAN's large moments on Mn made several metals' volumes over 5% too large in our tests."], "caution": "Some of these results are doubtful; see the notes after them.", "structure": {"cell": {"a": 4.132, "c": 5.325}, "sites": [["Mn", "1a", 0, 0, 0], ["Mn", "1b", 0, 0, 0.5], ["Fe", "2d", "1/3", "2/3", 0.2014], ["Ge", "2d", "1/3", "2/3", 0.7387]], "relaxed_in": "r²SCAN", "starting_structure": "a calculated one from the Open Quantum Materials Database"}, "values": {"mean_linear_expansion_at_300_K_1e-6_per_K": 19.1, "expansion_by_axis_at_300_K_1e-6_per_K": {"a": 11.6, "b": 11.6, "c": 34}, "thermal_pressure_by_axis_at_300_K_MPa_per_K": {"a": 5.2, "b": 5.2, "c": 4.8}, "compliances_at_0_K_per_TPa": {"S11 + S12": 3.44, "S13": -1.35, "S33": 10.2}, "mean_linear_expansion_by_temperature_1e-6_per_K": {"100 K": 13.0, "200 K": 17.9, "300 K": 19.1, "400 K": 19.6, "500 K": 19.8, "700 K": null, "1000 K": null, "1300 K": null}, "mean_linear_expansion_from_300_to_1000_K_1e-6_per_K": null, "fully_quasi_harmonic_expansion_at_300_K_1e-6_per_K": 22, "electrons_part_of_expansion_1e-6_per_K": -0.1, "mean_gruneisen_parameter_at_300_K": 1.66, "mean_frequency_by_third_of_the_modes_cm-1": {"lowest": 107, "middle": 181, "highest": 256}, "gruneisen_parameter_by_third_of_the_modes": {"lowest": 2.2, "middle": 1.6, "highest": 1.3}, "part_of_mean_expansion_by_third_of_the_modes_1e-6_per_K": {"lowest": 8.6, "middle": 5.9, "highest": 4.7}, "thermal_pressure_at_300_K_MPa_per_K": 4.9, "zero_point_swelling_percent_of_volume": 0.72, "volume_at_300_K_Å3_per_atom": 13.38, "density_at_300_K_g_per_cm3": 7.59, "static_bulk_modulus_GPa": 89, "bulk_modulus_at_0_K_GPa": 86, "bulk_modulus_at_300_K_GPa": 80, "heat_capacity_at_constant_pressure_at_300_K_J_per_K_mol_atoms": 24.3, "specific_heat_at_300_K_J_per_g_K": 0.398, "electrons_part_of_heat_capacity_J_per_K_mol_atoms": 0.4, "calculated_wavevectors": [{"at": "q = (1/4, 0, 1/4)", "percent_of_zone": 25.0, "modes_as_cm-1_and_gruneisen_parameter": [[56, 2.9], [81, 1.7], [107, 1.8], [109, 2.2], [124, 1.7], [144, 1.9], [156, 1.4], [159, 2.5], [169, 1.4], [185, 1.57], [203, 1.15], [209, 1.2], [226, 1.46], [242, 1.74], [265, 1.13], [270, 1.12], [271, 1.09], [281, 1.17]]}, {"at": "q = (0, 1/4, 1/4)", "percent_of_zone": 25.0, "modes_as_cm-1_and_gruneisen_parameter": [[52, 2.6], [67, 1.5], [117, 1.9], [128, 1.4], [132, 2.1], [138, 1.5], [146, 1.8], [146, 3.0], [178, 1.66], [185, 1.53], [202, 1.11], [203, 1.15], [231, 1.47], [234, 1.54], [265, 1.11], [273, 1.25], [274, 1.09], [279, 1.19]]}, {"at": "q = (1/4, 1/4, 1/4)", "percent_of_zone": 50.0, "modes_as_cm-1_and_gruneisen_parameter": [[63, 3.8], [88, 2.9], [104, 1.8], [125, 1.8], [135, 2.1], [145, 2.1], [158, 1.4], [171, 1.54], [171, 1.66], [182, 1.49], [205, 1.44], [217, 1.19], [223, 1.69], [234, 1.56], [249, 1.24], [257, 1.2], [276, 1.13], [283, 1.26]]}]}, "ground_state": {"method": "r²SCAN", "program": "dft", "energy_above_hull_meV_per_atom": 97, "magnetic_order": "ferrimagnetic"}, "notes_on_the_results": {"notes": ["As a check, a set that samples the zone more coarsely (2 special wavevectors, in supercells of up to 24 atoms) gives a mean coefficient of 19.1 × 10⁻⁶/K and a mean Grüneisen parameter of 1.66, both at 300 K. Along an axis the two sets' coefficients differ by up to 0.3 × 10⁻⁶/K. Both sets were chosen by the learned potential PET-OMat, which gives 32.7 × 10⁻⁶/K for the mean coefficient at 300 K, on a structure that the potential relaxed and DFT didn't.", "By 700 K its length along an axis has changed by over 1.7%, beyond which this first-order theory isn't trusted. At face value, and if the crystal stays solid, its mean coefficients in 10⁻⁶/K are 19.9 at 700 K, 20.0 at 1000 K, 19.9 at 1300 K and an average of 19.8 from 300 to 1000 K, none of which is counted as a result.", "In the coarser set of wavevectors, the Grüneisen parameters of the groups of modes differ by up to 0.06, and their mean frequencies by up to 3%.", "No mode at these wavevectors has a negative Grüneisen parameter.", "In DFT the crystal has no imaginary mode at the wavevectors that were calculated for these numbers, near the volume that zero-point motion gives it. The electrons are smeared by 0.25 eV, which can hide an instability that comes from states near the Fermi level. The crystal is stable throughout the zone in the learned potential PET-OMat, on a structure that the potential relaxed and DFT didn't.", "Its harmonic spectrum, by frozen waves, leaves it unsettled whether any mode is imaginary. The lowest came out at 5i cm⁻¹ at L.", "The remaining notes are on the crystal's structure and ground state.", "The crystal's relaxation began in space group P6_3/mmc with 6 atoms in the primitive cell, and didn't keep that symmetry.", "The crystal lies 97 meV per atom above another structure of this formula, one built by analogy with a form of MnNiGe, in space group Pnma.", "Against the structure on which the magnetic orders were first compared, the lowest one's relaxation strains the crystal by up to 1.3% and shifts atoms by up to 0.26 Å."]}, "run_times": {"this_property": ["The learned potential PET-OMat, relaxation, and quasi-harmonic phonons in supercells (6-atom unit cell): 30 s on 4 vCPUs (AMD EPYC).", "r²SCAN single point, 14 runs (6 atoms, 1,152 k-points, spin-polarised): 27 to 37 s each on 4 vCPUs (AMD EPYC), summing to 7.8 min.", "r²SCAN single point, 120 runs (24 atoms, spin-polarised): from 51 s (96 k-points) to 2.1 min (100 k-points) on 16 vCPUs (AMD EPYC), summing to 2.7 h.", "Together these used 43 vCPU-hours."]}}